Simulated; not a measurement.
{"formula": "Pb2Fe(CN)6", "space_group": "P-3", "property": "band gap under pressure", "method": {"name": "r²SCAN+rVV10, from cells of slightly less and more volume with the shape and atoms relaxed, at 0 K", "program": "dft", "known_error": "In our tests of r²SCAN on nine mostly stiff crystals without moments, the gap's dE/d ln V was on average 1.0 eV from the measured one and its dE/dP 7 meV per GPa, though a soft crystal's error per GPa can be many times that."}, "notes": ["Its molecules, chains or layers are only weakly bound to one another, so the modulus, and any slope per GPa, is rough.", "The slopes leave out spin–orbit coupling, which can change them.", "The remaining notes are on the crystal's structure and ground state.", "The gap in r²SCAN+rVV10 is typically 20 to 30% too narrow, by our tests.", "With spin–orbit coupling a gap in r²SCAN+rVV10 is usually too narrow, so it needn't be nearer the real one than the gap without."], "caution": "Some of these results are doubtful; see the notes after them.", "values": {"gap_slope_with_pressure_meV_per_GPa": null, "gap_slope_with_log_volume_eV": null, "least_direct_gap_slope_with_log_volume_eV": -0.2, "hydrostatic_bulk_modulus_GPa": 20.5}, "structure": {"cell": {"a": 7.121, "c": 5.27}, "sites": [["Pb", "2d", "1/3", "2/3", 0.3899], ["Fe", "1a", 0, 0, 0], ["C", "6g", 0.06, 0.2423, 0.8037], ["N", "6g", 0.0912, 0.3983, 0.6937]], "relaxed_in": "r²SCAN+rVV10", "starting_structure": "a calculated one from the Materials Project"}, "ground_state": {"method": "r²SCAN+rVV10", "program": "dft", "energy_above_hull_meV_per_atom": 207, "band_gap_eV": 3.72, "band_gap_with_spin_orbit_eV": 3.26, "magnetic_order": "none"}, "notes_on_the_results": {"notes": ["With 2% less and more volume (steps of 0.02 in ln V), and the shape and atoms relaxed, the pressure changes by +0.42 and −0.40 GPa, which is a bulk modulus of 20.5 GPa. Each 1% of volume changes a by −0.01% and c by 1.03%.", "The r²SCAN+rVV10 gap changes by −22 meV when squeezed and by −3 meV when stretched. Those make no single slope, as the top of the valence bands moves to another k-point when stretched. The squeezed side alone gives a dE/d ln V of 1.11 eV and the stretched side −0.13, and neither counts as a result.", "The least direct gap changes by +5 meV when squeezed and by −3 meV when stretched, so its dE/d ln V is −0.20 eV and its dE/dP is 9.7 meV per GPa.", "A slope of under 1 eV in the volume is within the method's error, so even its sign is unsure."]}, "run_times": {"this_property": ["r²SCAN+rVV10 relaxation in a fixed cell, 5 runs (15 atoms, 162 k-points): from 8 s (1 step) to 13 s (5 steps) on 16 vCPUs (AMD EPYC), summing to 53 s.", "r²SCAN+rVV10 single point with band energies, 3 runs (15 atoms, 48 k-points): from 8 s (bands at 24 k-points) to 12 s (bands at 23 k-points) on 4 vCPUs (AMD EPYC), summing to 32 s.", "Together these used 16 vCPU-minutes."]}}